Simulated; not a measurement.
{"formula": "Ta4CN3", "space_group": "Pm-3m", "property": "vacancy", "of": {"defect": "N vacancy", "charge": 0}, "method": {"name": "r²SCAN supercell, relaxed in a fixed cell", "program": "dft", "known_error": "In 25 pure metals the vacancy's energy was 0.3 eV from the measured one on average and up to 1.1 eV off; no alloy or metallic compound was checked, and of magnetic compounds only two oxides, whose O vacancies were 0.3 and 0.9 eV too high."}, "notes": ["The values leave out spin–orbit coupling."], "structure": {"cell": {"a": 4.412}, "sites": [["Ta", "1a", 0, 0, 0], ["Ta", "3c", 0, 0.5, 0.5], ["C", "1b", 0.5, 0.5, 0.5], ["N", "3d", 0.5, 0, 0]], "relaxed_in": "r²SCAN", "starting_structure": "an ordered model of a disordered alloy, made by putting other elements into a structure from the Materials Project or the Crystallography Open Database and relaxing it with the learned potential PET-OMat"}, "values": {"formation_energy_with_its_atom_put_in_its_element_eV": null, "element_as": null, "change_of_net_moment_muB": null}, "ground_state": {"method": "r²SCAN", "program": "dft", "energy_above_hull_meV_per_atom": 284, "magnetic_order": "none"}, "notes_on_the_results": {"notes": ["Its energy isn't settled. The crystal itself has a lower form, into which the defect lets it relax. With the atom put back, the supercell of 72 atoms relaxes to 20 meV per atom under the crystal, or 1.45 eV in all. There Ta has moved furthest, by 0.33 Å, and to within 0.1 Å the space group is R-3. In a supercell of 72 atoms that repeats every 9.9 Å, the calculation gave 0.27 eV for the vacancy, against N₂ molecules. The vacancy is set against the supercell relaxed without it, which lies 1.45 eV under the undistorted crystal. A lone vacancy's energy in this crystal may be very different, so nothing here counts as a value. A learned potential (PET-OMat) finds the crystal itself ready to distort, as DFT does, so DFT started from the undistorted crystal. Other minima weren't looked for, and one may be lower."]}, "run_times": {"this_property": ["The learned potential PET-OMat, relaxations of a supercell with a vacancy (71 atoms, 1 defect position): 20 s on 16 vCPUs (AMD EPYC).", "r²SCAN relaxation in a fixed cell, 2 runs (3×3×3 k-mesh): 72 s (71 atoms, 9 steps) and 79 s (72 atoms, 7 steps) on 16 vCPUs (AMD EPYC).", "r²SCAN single point, 4 runs: from 52 s (71 atoms, 3×3×3 k-mesh, spin-polarised) to 3.4 min (72 atoms, 162 k-points) on 16 vCPUs (AMD EPYC), summing to 7.4 min.", "r²SCAN single point, 2 runs (8 atoms): 8 s (1,458 k-points) and 15 s (243 k-points) on 4 vCPUs (AMD EPYC).", "Together these used 2.8 vCPU-hours.", "Its runs, timed or not, include those on the perfect crystal, but not any shared ones behind its element's energy."]}}